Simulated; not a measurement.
{"formula": "NiSbTe3", "space_group": "C2/m", "property": "optical response and colour of a metal", "method": {"name": "r²SCAN+rVV10", "program": "dft", "known_error": "In our tests on 21 metals, its reflectance near 633 nm missed the measured one by 4 percentage points in the median, but by 19 to 28 in copper, TiN and AuAl₂, and in an earlier test by 38 in VN."}, "notes": ["The spectrum is that of independent particles, without local fields or spin–orbit coupling. The free electrons' damping isn't calculated, but taken as 0.1 eV. The transitions between bands are smeared by 0.1 eV, and their lifetimes, which would smooth peaks and dips, are left out.", "A reflectance is a flat surface's at normal incidence, and the colour is that of its mirror reflection in daylight. They and ε are means over polarisations. The film is free-standing and has that mean ε, and the sunlight is AM1.5G. The sphere is far smaller than the wavelength, and a value for a range is a mean over photon energy.", "Local fields would change ε most for light polarised perpendicular to its layers.", "The lowest plasmon is taken as the first energy at which ε₁ rises through zero with an ε₂ under 2, or under 5 if that zero is sharp. The strongest peak of energy loss can lie far higher. Over 8 eV ε₁ often grazes zero, so the plasmon can be many eV wide, and another zero could have counted. Its energy hasn't been tested against measurement."], "structure": {"cell": {"a": 11.977, "b": 3.931, "c": 11.576, "beta": 101.46}, "sites": [["Ni", "4i", 0.2206, 0, 0.1372], ["Sb", "4i", 0.0148, 0, 0.6334], ["Te", "4i", 0.1559, 0, 0.9104], ["Te", "4i", 0.3093, 0, 0.3599], ["Te", "4i", 0.4108, 0, 0.8308]], "relaxed_in": "r²SCAN+rVV10", "starting_structure": "a calculated one from the Alexandria database"}, "values": {"unscreened_plasma_energy_of_free_electrons_eV": 2.75, "least_unscreened_plasma_energy_over_polarisations_eV": 2.15, "polarisation_of_plasmon_and_onset": "in the direction in which the crystal conducts best", "lowest_plasmon_eV": 17.17, "interband_onset_eV": null, "reflectance_percent": {"450 nm": 57, "550 nm": 57, "633 nm": 57, "650 nm": 57}, "permittivity_at_633_nm": {"ε1": 0.09, "ε2": 24}, "interband_ε2": {"0.5 eV": 57, "0.75 eV": 44, "1 eV": 37, "1.25 eV": 31, "1.5 eV": 31, "2 eV": 24, "3 eV": 14, "5 eV": 5.4}, "colour_CIELAB": {"L*": 80, "a*": 0, "b*": 0, "C*": 0}, "sunlight_absorbed_by_an_opaque_piece_percent": 41, "daylight_through_a_10_nm_film_percent": 20, "width_of_hyperbolic_range_eV": 0.0, "absorption_of_a_small_sphere_in_water_um2_per_um3": {"400 to 700 nm": 14, "700 to 1350 nm": 4.4}, "mean_interband_ε2_from_800_to_2500_nm": 38}, "ground_state": {"method": "r²SCAN+rVV10", "program": "dft", "energy_above_hull_meV_per_atom": 100, "magnetic_order": "none"}, "notes_on_the_results": {"notes": ["The free electrons' plasma energy is 2.75 eV (3.1 along b, 2.9 at 27° from c and 2.1 at 16° from a). The plasmon is given for light polarised in the direction in which the crystal conducts best. That polarisation's ε₁ first rises through zero at 0.56 eV, but with an ε₂ of 64 that is too damped to count as a plasmon. The lowest zero that is sharp, or has little loss, is the plasmon at 17.17 eV.", "For light polarised in the direction in which the crystal conducts best, the ε₂ of the transitions between bands is already over 1 at 0.3 eV, the lowest energy that is looked at, so no onset is given. A clear window, in which it stays under 1 just above the plasmon, is looked for only where the plasmon lies under 5 eV.", "At 633 nm, by axis, ε is −3.7 + 26i at 17° from c, 0.29 + 20i along b and 3.7 + 27i at 28° from a. Depending on the polarisation, the reflectance runs from 54 to 60%, a contrast of 6 points.", "The absorption of a small sphere of it in water has no strong, clear peak between 0.5 and 5 eV, but rises to 93 μm² per μm³ by 5 eV. The sphere's plasmon needs ε₁ near −3.5 and a small ε₂.", "From 0.45 eV to 2.27 eV, ε₁ is negative for one polarisation and positive for another, and that is the widest of several such stretches. But to count as hyperbolic it has to be larger in size than ε₂ in both, and no such range is 0.05 eV wide. Within that stretch it comes nearest at 1.00 eV, where ε is −8.0 + 36i at 27° from c and 18 + 32i at 15° from a."]}, "run_times": {"this_property": ["r²SCAN+rVV10 single point with independent-particle optics (10 atoms, 225 k-points, 166 bands, k·p interpolation between the k-points): 56 s on 16 vCPUs (AMD EPYC)."]}}